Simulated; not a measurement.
{"formula": "C12H14MgN4O10", "space_group": "P-1", "property": "orbital make-up of the electronic states", "method": {"name": "r²SCAN+rVV10, with Löwdin's projections of the states", "program": "our DFT code", "known_error": "In our tests on 61 crystals, our DFT code and VASP agreed within 0.05 eV on a centre and 1 point on a share nine times in ten, but another choice of orbitals often changes a share by 10 to 60% of itself, and typically moves a centre by 0.1 eV, or by 0.3 for an early metal's d and 0.7 for a metal's p."}, "notes": ["Our DFT code projects the states on free atoms' orbitals, made orthogonal by Löwdin's method, and our own script averages over energy, so counts and shares are approximate.", "A shell's centre is the mean energy of the middle 80% of its filled states, over all its element's atoms, and its marks are the means around their 10% and 90% points. Its count includes its share of the bonds, so a formally empty shell has one too.", "Energies are from the valence-band top, and states are counted down to −12 eV. A shell may have gaps between its marks, so its centre is a mean and needn't be a level. Weight in a distant band can pull a mark far out, and the centre too.", "The shares of the highest filled and the lowest empty state are means over any states that are degenerate with them. Those within 0.3 eV can differ, since a flatter band nearby can outweigh that state.", "The rest of the states lies in shells that aren't named, such as most elements' outer s, or in no orbital, as between the atoms. Most metals' empty p shells aren't projected on, so their neighbours' counts and shares take in part of that weight.", "The remaining notes are on the crystal's structure and ground state.", "In a crystal of molecules, the gap in r²SCAN+rVV10 was typically 35 to 45% narrower than by G₀W₀ in our tests."], "caution": "Some of these results are doubtful; see the notes after them.", "values": {"filled_shells": {"C 2p": {"electrons_per_atom": 2.4, "centre_eV": -5.18, "lower_mark_eV": -9.6, "upper_mark_eV": -1.0}, "O 2p": {"electrons_per_atom": 4.8, "centre_eV": -2.73, "lower_mark_eV": -6.8, "upper_mark_eV": -0.3}, "N 2p": {"electrons_per_atom": 3.7, "centre_eV": -6.1, "lower_mark_eV": -11.1, "upper_mark_eV": -2.0}, "H 1s": {"electrons_per_atom": 0.5, "centre_eV": -5.74, "lower_mark_eV": -10.0, "upper_mark_eV": -3.5}}, "shares_within_0.3_eV_of_the_valence_band_top_percent": {"O 2p": 65, "C 2p": 29, "N 2p": 3, "H 1s": 1, "the rest": 1}, "shares_within_0.3_eV_of_the_conduction_band_bottom_percent": {"C 2p": 58, "O 2p": 27, "N 2p": 10, "H 1s": 1, "the rest": 4}, "shares_of_the_highest_filled_state_percent": {"O 2p": 72, "C 2p": 23, "N 2p": 2, "H 1s": 1, "the rest": 1}, "shares_of_the_lowest_empty_state_percent": {"C 2p": 57, "O 2p": 29, "N 2p": 8, "H 1s": 1, "the rest": 5}}, "structure": {"cell": {"a": 4.819, "b": 8.826, "c": 9.276, "alpha": 105.82, "beta": 99.23, "gamma": 93.32}, "sites": [["Mg", "1a", 0, 0, 0], ["C", "2i", 0.0153, 0.6826, 0.3818], ["C", "2i", 0.0254, 0.5942, 0.2233], ["C", "2i", 0.0902, 0.8699, 0.6041], ["C", "2i", 0.1266, 0.239, 0.3949], ["C", "2i", 0.2369, 0.0189, 0.7149], ["C", "2i", 0.3178, 0.2596, 0.288], ["O", "2i", 0.1519, 0.0695, 0.8381], ["O", "2i", 0.2967, 0.1577, 0.1608], ["O", "2i", 0.27, 0.8214, 0.9961], ["O", "2i", 0.4372, 0.0876, 0.6774], ["O", "2i", 0.4949, 0.379, 0.3358], ["N", "2i", 0.1639, 0.3523, 0.5336], ["N", "2i", 0.172, 0.817, 0.4651], ["H", "2i", 0.0928, 0.5226, 0.8068], ["H", "2i", 0.0678, 0.3394, 0.853], ["H", "2i", 0.2435, 0.5813, 0.2084], ["H", "2i", 0.3311, 0.873, 0.4291], ["H", "2i", 0.3123, 0.4506, 0.5682], ["H", "2i", 0.3647, 0.8317, 0.0997], ["H", "2i", 0.4248, 0.8188, 0.9383]], "relaxed_in": "r²SCAN+rVV10", "starting_structure": "a measured one from the Crystallography Open Database"}, "ground_state": {"method": "r²SCAN+rVV10", "program": "our DFT code", "energy_above_hull_meV_per_atom": 116, "magnetic_order": "none"}, "notes_on_the_results": {"notes": ["What a shell has below the lowest energy that is counted, as in the 2s bands of N, O and F, is left out, so its count can be short. That limit may run through a band here, so the marks and centres of N 2p and H 1s may depend on it."]}, "run_times": {"this_property": ["Our DFT code, r²SCAN+rVV10 single point with density of states (41 atoms, 54 k-points, 588-point k-mesh for the density of states): 1.8 min on 16 vCPUs (Intel Xeon)."]}}